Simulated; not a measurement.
{"formula": "Hf4CoSi", "space_group": "I422", "property": "relaxed structure and formation energy", "method": {"name": "r²SCAN", "program": "dft", "known_error": "On magnetic metals in our tests, it missed measured formation enthalpies by 0.08 eV per atom and volumes by 2% on average. Its competing phases and elements may have used any of our builds. Put on one zero, their energies agreed within 0.13 meV per atom in nine of ten, but about one magnetic run in fifty ended in another state."}, "notes": ["A learned potential took the relaxation's first steps, and DFT finished it. No distortion of lower symmetry was looked for, except any that an order of spins or orbitals brings, so the crystal may be unstable against one.", "The values with spin–orbit coupling rest on a further run, with no atom moved and the spins started along c. All the others leave it out.", "The hull is built from a list of measured and predicted phases of these elements, in the same method. Most of those were relaxed by a learned potential and then loosely by DFT, which in a few left the potential's cell as it was.", "In our tests the cohesive energies of 22 transition metals missed by 0.4 eV per atom on average, and a compound carries its elements' errors in proportion.", "The states at the Fermi level are averaged over about 0.1 eV.", "The formation energy is relative to hcp Hf, ferromagnetic fcc Co (lower in r²SCAN than its usual form) and diamond Si.", "Our list of phases has no other structure of this formula, so none was compared.", "r²SCAN puts the magnetic metals Cr, Fe and Co too low in energy beside many of their compounds, so one that has been made can seem unstable, most of all where that element is among its competing phases. In our tests, the formation energies of CoSb, Co₂P, Zr₂Co, HfCo₂, FeGe, FeSi and Cr₃Si lay about 0.1 to 0.2 eV per atom above measured ones, but those of Pt's alloys with Cr or Fe (CrPt₃, FePt, FePt₃ and Fe₃Pt) lay about as far below.", "r²SCAN can give a metal moments that are too large, or that the real one lacks, and can choose the wrong order."], "structure": {"cell": {"a": 6.414, "c": 5.334}, "sites": [["Hf", "8j", 0.1628, 0.6628, 0.25], ["Co", "2a", 0, 0, 0], ["Si", "2b", 0, 0, 0.5]], "relaxed_in": "r²SCAN", "before_relaxation": {"source": "a calculated one from the Open Quantum Materials Database", "space_group": "I422", "cell": {"a": 6.434, "c": 5.276}, "sites": [["Hf", "8j", 0.1624, 0.6624, 0.25], ["Co", "2a", 0, 0, 0], ["Si", "2b", 0, 0, 0.5]]}}, "values": {"formation_energy_eV_per_atom": -0.45, "energy_above_hull_meV_per_atom": 82, "cohesive_energy_eV_per_atom": 6.26, "band_gap_eV": 0.0, "states_at_fermi_level_per_eV_per_atom": 0.65, "unenhanced_sommerfeld_coefficient_mJ_per_K2_per_mol_of_atoms": 1.53, "density_g_per_cm3": 12.12, "volume_Å3_per_atom": 18.29, "magnetic_order": "antiferromagnetic", "kind_of_order_is_decided_in_this_method": true, "net_moment_μB_per_formula_unit": 0.0, "formation_energy_with_spin_orbit_eV_per_atom": -0.456, "band_gap_with_spin_orbit_eV": 0.0, "states_at_fermi_level_with_spin_orbit_per_eV_per_atom": 0.67, "dimensions_of_bonding": 3, "is_polar": false, "nearest_neighbours_Å": {"Co–Si": 2.67, "Hf–Co": 2.75}, "neighbours": {"Hf": "2 Co at 2.75 Å, 2 Si at 2.75 Å and 11 Hf at 2.95 to 3.40 Å", "Co": "2 Si at 2.67 Å and 8 Hf at 2.75 Å", "Si": "2 Co at 2.67 Å and 8 Hf at 2.75 Å"}, "lowest_mixture_of_other_formulas": [{"formula": "Hf2Si", "space_group": "I4/mcm", "share_of_atoms": 0.5, "formation_energy_eV_per_atom": -0.789, "structure_is_from": "the Materials Project"}, {"formula": "HfCo", "space_group": "Pm-3m", "share_of_atoms": 0.333, "formation_energy_eV_per_atom": -0.412, "structure_is_from": "the Materials Project"}, {"formula": "Hf", "share_of_atoms": 0.167}], "energy_above_that_mixture_meV_per_atom": 82}, "run_times": {"relaxation_and_ground_state": ["The learned potential PET-OMat, first guess at the structure, which DFT may not use (6 atoms): 11 s on 4 vCPUs (AMD EPYC).", "r²SCAN single point, 7 runs: from 11 s (6 atoms, 360 k-points, light settings) to 63 s (12 atoms, 180 k-points, spin-polarised, light settings) on 4 vCPUs (Intel Xeon), summing to 3.9 min.", "r²SCAN single point, 5 runs (spin-polarised): from 28 s (12 atoms, 180 k-points, light settings) to 65 s (24 atoms, 192 k-points) on 16 vCPUs (Intel Xeon), summing to 4.0 min.", "r²SCAN relaxation, 3 runs (spin-polarised, 5 steps): from 17 s (6 atoms, 7×7×7 k-mesh) to 78 s (24 atoms, 5×5×5 k-mesh) on 16 vCPUs (Intel Xeon), summing to 2.6 min.", "r²SCAN single point with band energies (24 atoms, 192 k-points, bands at 59 k-points, spin-polarised): 2.6 min on 16 vCPUs (Intel Xeon).", "r²SCAN single point with density of states (24 atoms, 75 k-points, 600-point k-mesh for the density of states, spin-polarised): 1.7 min on 16 vCPUs (Intel Xeon).", "r²SCAN+SOC single point with density of states (24 atoms, 75 k-points, 600-point k-mesh for the density of states): 2.9 min on 16 vCPUs (AMD EPYC).", "Together these used 3.9 vCPU-hours."]}}